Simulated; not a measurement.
{"formula": "ThSi", "space_group": "Pnma", "property": "relaxed structure and ground state", "method": {"name": "vdW-DF3-opt2", "program": "VASP 6.6.1", "in_general": "The crystal is relaxed with density functional theory in VASP, a plane-wave PAW code, using vdW-DF3-opt2, a nonlocal van der Waals functional, with spin. DFT starts from a learned potential's guess (PET-MAD or PET-OMat) where that lies near the starting structure, and from the starting structure too where the guess goes far. A few collinear magnetic orders are tried wherever a moment survives, and the relaxation keeps the starting symmetry unless such an order lowers it. All this is at 0 K, for perfectly ordered crystals, without zero-point energy, spin–orbit coupling or a Hubbard U. VASP gives the energies, forces and stresses, and our own optimiser moves the atoms and the cell, with the stress corrected for the finite cutoff."}, "notes": ["Thorium has no stable isotope, so this crystal is radioactive."], "values": {"volume_Å3_per_atom": 24.01, "density_g_per_cm3": 8.99, "formation_energy_eV_per_atom": -0.698, "band_gap_eV": 0.0, "magnetic_order": "none"}, "structure": {"cell": {"a": 7.939, "b": 4.119, "c": 5.875}, "sites": [["Th", "4c", 0.1802, 0.25, 0.1234], ["Si", "4c", 0.0384, 0.25, 0.6293]], "relaxed_in": "vdW-DF3-opt2", "starting_structure": "a measured one from the Crystallography Open Database", "before_relaxation": {"space_group": "Pnma", "cell": {"a": 7.88, "b": 4.15, "c": 5.89}, "sites": [["Th", "4c", 0.18, 0.25, 0.13], ["Si", "4c", 0.03, 0.25, 0.61]]}}, "measured": ["Measured at an unlisted temperature: a = 7.880 Å, b = 4.150 Å and c = 5.890 Å (Jacobson et al., Journal of the American Chemical Society 78, 4850, 1956; COD 4124657). The relaxed volume is 0.3% smaller. In the measured cell, the relaxed fractional coordinates put every atom within 0.14 Å of its measured place. One Si atom's 2 nearest Si in the measured crystal lie at a mean of 2.49 Å, and in the relaxed one the same atoms lie at a mean of 2.63 Å. Either the calculation or the measurement may be at fault, since published coordinates are often much less sure than the cell."], "notes_on_the_results": {"notes": ["Relaxed ThSi: space group Pnma, 8 atoms in the primitive cell, 24.01 Å³ per atom, 8.99 g/cm³", "Neighbours: Th has 7 Si at 3.04 to 3.21 Å and 6 Th (4 at 3.75 and 2 at 3.81 Å). Si has 2 Si at 2.63 Å (103° apart) and 7 Th at 3.04 to 3.21 Å.", "Formation energy: −0.698 eV per atom, from fcc Th (space group Fm-3m) and Si (space group Fd-3m).", "Magnetism: no moments. No lower state came from starting with parallel spins.", "Band gap (vdW-DF3-opt2): none, so it is a metal. The density of states at the Fermi level, averaged over about 0.1 eV, is 0.65 per eV per atom."]}, "run_times": {"this_calculation": ["VASP, vdW-DF3-opt2 single point, 4 runs (8 atoms): from 25 s (120 k-points, light settings) to 77 s (120 k-points, spin-polarised, light settings) on 16 vCPUs (AMD EPYC), summing to 3.4 min.", "The learned potential PET-OMat, finite-difference Hessian to precondition DFT's relaxation (8 atoms): 9 s on 4 vCPUs (Intel Xeon).", "VASP, vdW-DF3-opt2 relaxation (8 atoms, 108 k-points, 4 steps): 1.8 min on 16 vCPUs (AMD EPYC).", "VASP, vdW-DF3-opt2 single point with band energies (8 atoms, 240 k-points, bands at 138 k-points): 1.8 min on 16 vCPUs (AMD EPYC).", "Together these used 1.9 vCPU-hours."]}}